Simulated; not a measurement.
{"formula": "Cu7Si2", "space_group": "P-3m1", "property": "relaxed structure and formation energy", "method": {"name": "r²SCAN", "program": "dft", "known_error": "On alloys and other crystals with few anions or none in our tests, it missed measured formation enthalpies by 0.05 eV per atom and volumes by 1.5% on average. Its competing phases and elements may have used one too. Put on one zero, their energies agreed within 0.13 meV per atom in nine of ten, but about one magnetic run in fifty ended in another state."}, "notes": ["A learned potential took the relaxation's first steps, and DFT finished it. No distortion of lower symmetry was looked for, except any that an order of spins or orbitals brings, so the crystal may be unstable against one.", "The hull is built from a list of measured and predicted phases of these elements, in the same method. Most of those were relaxed by a learned potential and then loosely by DFT, which in a few left the potential's cell as it was.", "In our tests the cohesive energies of 22 transition metals missed by 0.4 eV per atom on average, and a compound carries its elements' errors in proportion.", "The states at the Fermi level are averaged over about 0.1 eV.", "A label such as Cu1 counts that element's sites, in the structure's order.", "The formation energy is relative to fcc Cu and diamond Si.", "Our list of phases has no other structure of this formula, so none was compared.", "The relaxed crystal is itself among the listed phases, one from the Materials Project."], "structure": {"cell": {"a": 4.033, "c": 7.442}, "sites": [["Cu", "1a", 0, 0, 0], ["Cu", "2c", 0, 0, 0.3296], ["Cu", "2d", "1/3", "2/3", 0.1172], ["Cu", "2d", "1/3", "2/3", 0.4562], ["Si", "2d", "1/3", "2/3", 0.7785]], "relaxed_in": "r²SCAN", "before_relaxation": {"source": "a calculated one from the Alexandria database", "space_group": "P-3m1", "cell": {"a": 4.081, "c": 7.553}, "sites": [["Cu", "1a", 0, 0, 0], ["Cu", "2c", 0, 0, 0.3291], ["Cu", "2d", "1/3", "2/3", 0.1209], ["Cu", "2d", "1/3", "2/3", 0.4596], ["Si", "2d", "1/3", "2/3", 0.7802]]}}, "values": {"formation_energy_eV_per_atom": -0.022, "energy_above_hull_meV_per_atom": 57, "cohesive_energy_eV_per_atom": 4.09, "band_gap_eV": 0.0, "states_at_fermi_level_per_eV_per_atom": 0.24, "unenhanced_sommerfeld_coefficient_mJ_per_K2_per_mol_of_atoms": 0.56, "density_g_per_cm3": 7.93, "volume_Å3_per_atom": 11.65, "magnetic_order": "none", "dimensions_of_bonding": 3, "is_polar": false, "nearest_neighbours_Å": {"Cu–Si": 2.4, "Cu–Cu": 2.42}, "neighbours": {"Cu1": "8 Cu (2 at 2.45 and 6 at 2.49 Å) and 6 Si at 2.85 Å", "Cu2": "11 Cu at 2.45 to 2.82 Å and 3 Si at 2.46 Å", "Cu3": "4 Si (3 at 2.45 and 1 at 2.52 Å) and 10 Cu at 2.49 to 2.91 Å", "Cu4": "1 Si at 2.40 Å and 10 Cu at 2.42 to 2.82 Å", "Si": "14 Cu (8 at 2.40 to 2.52 and 6 at 2.85 to 2.91 Å)"}, "lowest_mixture_of_other_formulas": [{"formula": "Cu4Si", "space_group": "P2_13", "share_of_atoms": 0.972, "formation_energy_eV_per_atom": -0.081, "structure_is_from": "our own calculations"}, {"formula": "Si", "share_of_atoms": 0.028}], "energy_above_that_mixture_meV_per_atom": 57}, "notes_on_the_results": {"notes": ["No lower state came from starting with parallel spins."]}, "run_times": {"relaxation_and_ground_state": ["The learned potential PET-MAD, first guess at the structure, which DFT may not use (9 atoms): 11 s on 4 vCPUs (Intel Xeon).", "r²SCAN single point, 5 runs (9 atoms): from 5 s (375 k-points, light settings) to 23 s (375 k-points, spin-polarised, light settings) on 4 vCPUs, summing to 72 s.", "r²SCAN relaxation, 2 runs (9 atoms, 5 steps): 16 s (405 k-points) and 19 s (1,029 k-points) on 4 vCPUs.", "r²SCAN single point with band energies (9 atoms, 576 k-points, bands at 257 k-points): 12 s on 4 vCPUs (Intel Xeon 6975P-C).", "Together these used 8.7 vCPU-minutes."]}}